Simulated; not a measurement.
{"formula": "Cu3VTe4", "space_group": "P-43m", "property": "point defect", "of": {"defect": "Te vacancy"}, "method": {"name": "r²SCAN+rVV10 supercell at one k-point, searched from several starting structures in PBEsol, corrected for its size, and set against HSE06's band edges", "program": "VASP 6.6.1, with our DFT code for the band edges and the permittivity, and pydefect 0.10.1 for the correction", "known_error": "Seven anion vacancies' levels were 0.6 eV from measured ones on average; formation energies were 0.5 eV off for Schottky and Frenkel pairs, nearly all in halides, and a like calculation of neutral oxygen vacancies was 0.8 eV off."}, "notes": ["Charges from +2 to 0 were calculated, in a supercell of 48 atoms whose images lie 10.1 Å apart. There, at one mean-value k-point, away from Γ, VASP relaxed seven defect structures with PBEsol, and then, with r²SCAN+rVV10, the best at each charge that the defect held. A relaxation stops, often at its first step in the second functional, once it is predicted to gain under 4 meV more in the first or 8 meV in the second, and that gain is counted. One that runs out of steps may have up to 50 meV left. The size correction (after Kumagai and Oba) uses a static permittivity of 11.4.", "The remaining notes are on the crystal's structure and ground state.", "r²SCAN+rVV10 puts Cu's and Ag's filled d levels too high, so such a compound's gap is typically 0.6 to 1.1 eV too narrow, and can close."], "caution": "Some of these results are doubtful; see the notes after them.", "values": {"host_band_gap_eV": 1.1, "stable_charges": null, "transition_levels": [{"charges": "+1/0", "above_valence_band_eV": 0.64, "below_conduction_band_eV": 0.46}], "formation_energy_with_fermi_level_at_valence_band_top_eV": {"+1": 2.38, "0": 3.02}, "formation_energy_with_fermi_level_in_mid_gap_eV": 2.93, "growth_for_these_energies": {"favours_the_defect": "most", "chemical_potentials_from_elements_at_0_K_eV": {"Te": -0.29}, "in_equilibrium_with": ["elemental Cu", "solid VTe₂ (structure by analogy)"]}, "opposite_growth": {"chemical_potentials_from_elements_at_0_K_eV": {"Te": 0.0}, "in_equilibrium_with": ["elemental Te"], "adds_to_formation_energy_eV": 0.29}, "unpaired_electrons": {"+1": 1, "0": 0}}, "structure": {"cell": {"a": 5.846}, "sites": [["Cu", "3c", 0, 0.5, 0.5], ["V", "1b", 0.5, 0.5, 0.5], ["Te", "4e", 0.2467, 0.2467, 0.2467]], "relaxed_in": "r²SCAN+rVV10", "starting_structure": "a calculated one from the Materials Project"}, "ground_state": {"method": "r²SCAN+rVV10", "program": "our DFT code", "energy_above_hull_meV_per_atom": 0, "magnetic_order": "none"}, "notes_on_the_results": {"notes": ["Aligned by the mean electrostatic potential, HSE06's valence-band top lies 0.32 eV below r²SCAN+rVV10's, and its conduction-band bottom 0.05 eV above r²SCAN+rVV10's, whose gap is 0.72 eV with the supercell's settings. These values leave out spin–orbit coupling, which narrows the ground state's gap by 0.09 eV. Unless it is said below, a deep level stays put while those edges move, so its depth changes by that edge's shift.", "At a charge of +1, with one unpaired electron and 66% of the atoms' spin on one V, its 3 nearest Cu (at first 2.54 Å away) move about 0.35 Å outwards, and its nearest V (at first 2.56 Å away) moves about 0.15 Å outwards. At a charge of 0, its 3 nearest Cu (at first 2.54 Å away) move about 0.65 Å inwards, and its nearest V (at first 2.56 Å away) moves about 0.2 Å outwards.", "At a charge of 0 the defect can capture a hole from the valence-band top, which frees 0.64 eV. Its luminescence isn't settled, since with the atoms held the charge of +1 didn't stay on the defect, so these numbers are only for information. The atoms then move, by 15.4 amu^½ Å in mass-weighted distance, and give 0.55 eV to phonons, so the emission peaks at 0.09 eV. By the forces that set off that motion, the phonons' mean energy is 3 meV, and so the Huang–Rhys factor is 212. That makes the band 0.09 eV wide at half its height in the cold, and 0.40 eV at 300 K. The two states' parabolas cross 0.00 eV up, which is the classical barrier to capture without light. Any error in HSE06's gap passes into these energies.", "No run was made at a negative charge, since the search stops where PBEsol shows no level of the defect's own for more electrons, so such a state isn't ruled out.", "A separate search, for the crystal's doping limits, found this defect lower, with a formation energy at the valence-band top of 3.96 eV at a charge of −1. So which charges are stable isn't settled, nor is any level or energy that this undercuts.", "These numbers aren't settled, and are only for information. The charges that came out stable are +1 and 0.", "With the Fermi level at the valence-band top, the formation energy is 3.73 eV at a charge of +2. By these runs that charge is never stable, and in a larger cell the defect may not keep it."]}, "run_times": {"this_property": ["Our DFT code, r²SCAN single point, 2 runs (8 atoms): 5 s (54 k-points) and 9 s (256 k-points) on 4 vCPUs (Intel Xeon).", "Our DFT code, r²SCAN single point with band energies (8 atoms, 108 k-points, bands at 51 k-points): 8 s on 16 vCPUs (Intel Xeon).", "Our DFT code, r²SCAN single point with band energies, 2 runs (8 atoms): 7 s (108 k-points, bands at 44 k-points) and 7 s (5×5×5 k-mesh, bands at 4 k-points) on 4 vCPUs.", "Our DFT code, HSE06 single point with band energies (8 atoms, 5×5×5 k-mesh, bands at 4 k-points): 96 s on 16 vCPUs (AMD EPYC).", "Our DFT code, HSE06 single point (8 atoms, 5×5×5 k-mesh): 23 s on 16 vCPUs (AMD EPYC).", "Our DFT code, r²SCAN DFPT Γ-point phonons, permittivity and Born charges with their ground state (8 atoms, 108 k-points, further k-points of its own for the field's response): 1.8 min on 4 vCPUs (Intel Xeon 6975P-C).", "pydefect, finite-size charge corrections, 9 runs: 2 to 3 s each on 4 vCPUs (AMD EPYC), summing to 21 s.", "Its runs, timed or not, include those on the perfect crystal, and any on an element, but not those behind its hull of competing phases."]}}